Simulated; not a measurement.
{"formula": "C8H5NO3", "space_group": "P2_1/c", "property": "Bader charges", "method": {"name": "r²SCAN+rVV10, with Bader's analysis of the density", "program": "our DFT code", "known_error": "In our tests on over 100 crystals, our DFT code's and VASP's mean charges of an element differed by 0.01 e in the median, and by about 0.3 e at most, in perchlorates, where our DFT code's match a calculation with all the electrons."}, "notes": ["Sites are numbered by element in the order of the structure's list, and are given only where an element's atoms differ by 0.05 e or more.", "A Bader charge is not an oxidation state: in a salt it's usually smaller, and in an alloy it also counts how the atoms share the space.", "Our own script averages the atoms' charges, and gives any maximum of the density on a bond between two like atoms of a non-metal or metalloid to those atoms.", "The remaining notes are on the crystal's structure and ground state.", "In a crystal of molecules, the gap in r²SCAN+rVV10 was typically 35 to 45% narrower than by G₀W₀ in our tests."], "values": {"mean_charges_e": {"C": 0.37, "H": 0.13, "O": -1.03, "N": -0.54}, "charges_of_unlike_sites_e": {"C1": 1.04, "C2": 0.52, "C3": 0.02, "C4": 0.48, "C5": 0.02, "C6": 0.47, "C7": 0.04, "C8": 0.4, "H1": 0.1, "H2": 0.18, "H3": 0.11, "H4": 0.1, "H5": 0.14, "O1": -1.17, "O2": -0.77, "O3": -1.15}, "mean_basin_volumes_Å3": {"C": 9.8, "H": 6.2, "O": 14.8, "N": 15.1}}, "structure": {"cell": {"a": 8.072, "b": 7.903, "c": 10.705, "beta": 97.04}, "sites": [["C", "4e", 0.0567, 0.0757, 0.1827], ["C", "4e", 0.1418, 0.1706, 0.0914], ["C", "4e", 0.1581, 0.1529, 0.58], ["C", "4e", 0.2509, 0.1361, 0.4822], ["C", "4e", 0.2964, 0.6784, 0.9507], ["C", "4e", 0.3104, 0.5101, 0.924], ["C", "4e", 0.3751, 0.7333, 0.359], ["C", "4e", 0.4316, 0.6476, 0.7829], ["H", "4e", 0.0642, 0.5636, 0.6776], ["H", "4e", 0.1099, 0.0538, 0.6351], ["H", "4e", 0.2365, 0.7318, 0.0264], ["H", "4e", 0.3865, 0.5982, 0.3508], ["H", "4e", 0.4982, 0.6542, 0.7018], ["O", "4e", 0.0158, 0.6465, 0.2391], ["O", "4e", 0.2861, 0.209, 0.9377], ["O", "4e", 0.3932, 0.0106, 0.3211], ["N", "4e", 0.2172, 0.0859, 0.008]], "relaxed_in": "r²SCAN+rVV10", "starting_structure": "a measured one from the Crystallography Open Database"}, "ground_state": {"method": "r²SCAN+rVV10", "program": "our DFT code", "energy_above_hull_meV_per_atom": 441, "magnetic_order": "none"}, "notes_on_the_results": {"notes": ["The remaining notes are on the crystal's structure and ground state.", "Its volume ends 5% smaller than in the measured structure from which it began. The calculation leaves out thermal and zero-point expansion."]}, "run_times": {"this_property": ["Our DFT code, r²SCAN+rVV10 single point with Bader charges (68 atoms, 60 k-points): 37 s on 16 vCPUs (AMD EPYC)."]}}